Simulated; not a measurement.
{"formula": "C7H7N13O7", "space_group": "P-1", "property": "effective masses", "method": {"name": "r²SCAN+rVV10 without spin–orbit coupling or phonons, as the bare bands' conductivity masses, averaged over each edge's carriers at 300 K", "program": "The DFT code and BoltzTraP2 26.3.1"}, "notes": ["A carrier's mass is the harmonic mean over directions.", "The distance to the next band is the least at one k-point, among the states within 0.1 eV of the edge.", "A density-of-states mass gives the effective density of states at 300 K, and can lie under the conductivity mass where a band isn't parabolic.", "Coordinates of k are in the reciprocal axes of the conventional cell.", "The remaining notes are on the crystal's structure and ground state.", "In a crystal of molecules, the gap in r²SCAN+rVV10 was typically 35 to 45% narrower than by G₀W₀ in our tests."], "structure": {"cell": {"a": 8.337, "b": 8.748, "c": 9.876, "alpha": 83.43, "beta": 66.9, "gamma": 76.4}, "sites": [["C", "2i", 0.0036, 0.3138, 0.1491], ["C", "2i", 0.1222, 0.5475, 0.6529], ["C", "2i", 0.1742, 0.2692, 0.552], ["C", "2i", 0.2118, 0.4179, 0.5529], ["C", "2i", 0.308, 0.1975, 0.4254], ["C", "2i", 0.3512, 0.0444, 0.3628], ["C", "2i", 0.4499, 0.8634, 0.1974], ["H", "2i", 0.002, 0.1013, 0.2758], ["H", "2i", 0.0636, 0.4373, 0.8698], ["H", "2i", 0.2497, 0.8475, 0.9467], ["H", "2i", 0.3032, 0.6637, 0.9522], ["H", "2i", 0.4147, 0.6837, 0.3624], ["H", "2i", 0.4309, 0.1, 0.1265], ["H", "2i", 0.4749, 0.7131, 0.7364], ["O", "2i", 0.0012, 0.0868, 0.6225], ["O", "2i", 0.0948, 0.6953, 0.2583], ["O", "2i", 0.1391, 0.028, 0.0542], ["O", "2i", 0.2038, 0.1175, 0.8281], ["O", "2i", 0.2964, 0.7539, 0.8868], ["O", "2i", 0.3517, 0.4061, 0.0712], ["O", "2i", 0.4236, 0.4345, 0.8346], ["N", "2i", 0.0219, 0.7789, 0.7297], ["N", "2i", 0.0179, 0.2162, 0.6458], ["N", "2i", 0.0594, 0.5379, 0.8024], ["N", "2i", 0.0735, 0.2876, 0.0039], ["N", "2i", 0.1015, 0.694, 0.6055], ["N", "2i", 0.1395, 0.1392, 0.9619], ["N", "2i", 0.3498, 0.9109, 0.4376], ["N", "2i", 0.3566, 0.4362, 0.4356], ["N", "2i", 0.4105, 0.0205, 0.2149], ["N", "2i", 0.4105, 0.3034, 0.361], ["N", "2i", 0.4103, 0.8, 0.3344], ["N", "2i", 0.419, 0.3517, 0.9461], ["N", "2i", 0.4835, 0.1957, 0.9379]], "relaxed_in": "r²SCAN+rVV10", "starting_structure": "a measured one from the Crystallography Open Database"}, "values": {"electron_mass_mₑ": 19, "electron_masses_by_direction_mₑ": {"at 21° from [011]": 9.3, "at 15° from [01−1]": 37, "at 3° from the normal to the bc plane": 45}, "electron_density_of_states_mass_mₑ": 13, "effective_density_of_conduction_states_at_300_K_per_cm3": 1.1e+21, "conduction_bottom_at": "zone-boundary point k = (0.5, 0, 0.5)", "distance_to_the_next_conduction_band_eV": 0.0, "hole_mass_mₑ": 3.6, "hole_masses_by_direction_mₑ": {"at 3° from [1−1−1]": 1.3, "at 20° from [110]": 19, "at 8° from [1−11]": 35}, "hole_density_of_states_mass_mₑ": 7.2, "effective_density_of_valence_states_at_300_K_per_cm3": 4.8e+20, "valence_top_at": "zone-boundary point k = (0, 0, 0.5)", "distance_to_the_next_valence_band_eV": 0.01}, "ground_state": {"method": "r²SCAN+rVV10", "program": "dft", "energy_above_hull_meV_per_atom": 471, "magnetic_order": "none"}, "notes_on_the_results": {"on_the_method": {"known_error": "We have no test on crystals of molecules or on bands as narrow as its electrons' and holes', whose masses depend strongly on the functional, and whose real carriers often hop as small polarons."}}, "run_times": {"this_property": ["r²SCAN+rVV10 single point with band energies, 6 runs (68 atoms, 18 k-points): from 11 s (bands at 2 k-points) to 85 s (bands at 320 k-points) on 16 vCPUs, summing to 4.5 min.", "BoltzTraP2, band interpolation and Boltzmann transport (68 atoms, 6 bands, 538 irreducible k-points): 6 s on 4 vCPUs (AMD EPYC).", "Together these used 72 vCPU-minutes."]}}